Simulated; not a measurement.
{"formula": "ZnGa2TeSe3", "space_group": "P1", "property": "band gap", "method": {"name": "HSE06, without phonons or spin–orbit coupling, but for the values that name the coupling", "program": "dft", "known_error": "In our tests on 150 semiconductors to which it gave 1 to 4 eV, HSE06 missed the measured gap by 0.3 eV on average, and was up to about 1 eV too narrow in ionic ones."}, "notes": ["The change that spin–orbit coupling makes to the gap is from HSE06 made self-consistent with it.", "In our tests on 16 gaps under 4 eV, HSE06 with the coupling was 0.2 eV narrower than measured on average, and it can be 1 eV narrower in an ionic crystal."], "values": {"band_gap_eV": 2.19, "gap_type": "direct", "valence_top_at": "Γ", "conduction_bottom_at": "Γ", "least_direct_gap_eV": 2.19, "band_gap_with_spin_orbit_eV": 2.06, "least_direct_gap_with_spin_orbit_eV": 2.06}, "structure": {"cell": {"a": 5.637, "b": 5.667, "c": 6.764, "alpha": 113.46, "beta": 113.7, "gamma": 91.03}, "sites": [["Zn", "1a", 0, 0, 0], ["Ga", "1a", 0.5183, 0.486, 0.0026], ["Ga", "1a", 0.7764, 0.2599, 0.5149], ["Te", "1a", 0.3804, 0.8599, 0.284], ["Se", "1a", 0.1441, 0.1124, 0.7433], ["Se", "1a", 0.6214, 0.6186, 0.7418], ["Se", "1a", 0.9036, 0.3896, 0.2647]], "relaxed_in": "r²SCAN+rVV10", "starting_structure": "a calculated one from the Open Quantum Materials Database"}, "ground_state": {"method": "r²SCAN+rVV10", "program": "dft", "energy_above_hull_meV_per_atom": 13, "band_gap_eV": 1.73, "band_gap_with_spin_orbit_eV": 1.62, "magnetic_order": "none"}, "run_times": {"this_property": ["HSE06 single point with band energies (7 atoms, 4×4×4 k-mesh, bands at 1 k-point): 36 s on 16 vCPUs (AMD EPYC).", "HSE06 single point (7 atoms, 3×3×3 k-mesh): 11 s on 16 vCPUs (AMD EPYC).", "HSE06+SOC single point (7 atoms, 3×3×3 k-mesh): 66 s on 16 vCPUs (AMD EPYC).", "Together these used 30 vCPU-minutes."]}}